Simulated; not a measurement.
{"series": "Guests put into the same voids of amorphous Ti₄₇N₃₃O₂₀, in which only the guest changes", "guest": "Zr", "host": "amorphous Ti₄₇N₃₃O₂₀", "what": "One extra Zr atom, put in turn into each cell's roomiest void and the roomiest that lies 4.5 Å or more from that, and the lowest way that was found out of the place in which it comes to rest. That can be the site of a host atom, which it has pushed away. These are single hops, often uphill or with neighbours moving too, and not a path across the film.", "method": "Plane-wave PAW DFT in our DFT code, in neutral cells at the host's own lattice, with a Gaussian smearing of 0.1 eV and no vibrational terms. r²SCAN relaxed the atoms to about 0.025 eV/Å, and ran climbing-image elastic bands to 0.06, at the one k-point (¼, ¼, ¼) and without the program's default test that a top has only one unstable direction. Its energies are single points with a search for lower electronic states, on a shifted 2×2×2 mesh, with a smooth cutoff centred on 540 eV, and are extrapolated to no smearing. PBEsol and RPBE have the same structures, scaled to the host's volume in that functional, with no relaxation or search of their own, so a very low barrier can come out negative. They start from r²SCAN's state, or for a foreign guest from V to Ni afresh, with a moment on it.", "search": "The learned potential PET-MAD-S 1.6 let the guest fall, up to six times, to any lower state that it found within 2 Å or behind a barrier under 0.3 eV. It then pulled it in up to 16 directions until it rested in a well 2 Å or more away, and relaxed up to six of those paths. r²SCAN ran up to four of the lowest. From r²SCAN's start, another learned potential then made bands to up to 32 points around the guest, and r²SCAN ran up to three of the lowest. Where r²SCAN met a lower start, both searches proposed again from there, for up to six rounds in all. r²SCAN's lowest band from the last start that moves the guest 1.8 Å or more is given, with any that ends in a well preferred.", "definitions": "The solution energy is the cell's with the guest, less the host's and that of an atom of the guest's element. Where the host relaxed to a lower state once the guest was taken out, that state is the reference (host_settled_by_eV). The barrier is the path's top over its start, and the top over the element is the sum of those two. Any settling of the glass along the path counts in its top and end. An element's reference is its crystal, relaxed in each functional: hexagonal close-packed Zr. A rate is (kT/h) exp(−barrier/kT), with that prefactor assumed, for a guest that is already at the start. It ignores the hop back, and so is no rate of diffusion. Neighbours lie within 0.45 Å of the sum of the two covalent radii. Charges and volumes are Bader's, and are null where the program warned of unstable basins at or beside the guest, and for Be, whose charges proved erratic. Moments are Hirshfeld's, and in a host that is otherwise no magnet a small one on the cell alone may be an artefact. atoms_near lists those within 3.6 Å of the guest, by their x, y and z from it in Å. band is at the one k-point, and gives each image's distance of the guest from its start in Å, and its energy in eV. Of the other bands, an unfinished one was usually stopped as too high, so its top is no saddle, and one to no well ends under 0.05 eV below its top. band's_warnings are the program's own codes. estimated_change_at_a_relaxed_volume_eV comes from the pressures and the bulk modulus, and isn't included in any value.", "lab_check": "This missed its check. It rests on three loose measurements of Cu's activation energy, with a mark of 25% on average. The last probably includes the energy of solution, and our mean top over the element is 58% under it. We found no value that we could use for amorphous Ta–N, Ta–Si–N, Ti–Si–N, W–N or a carbide. In 32 scored cases in metallic glasses the same barrier was on average 53% off, and too low in all. So these single hops' barriers and rates shouldn't be taken for those of long-range diffusion. No solution energy was checked.", "known_errors": "Sites differ, so in nitrides and carbides a case's mean solution energy has a standard error of about 0.24 eV (34% of its typical size), and its mean barrier one of 0.23 eV (18%). In other hosts those are 0.16 eV (26%) and 0.18 eV (16%). A missed path leaves a barrier too high, and a missed site leaves a solution energy too high and usually its barrier too low. A settling of the glass that no run exposed counts as binding, and leaves a solution energy too low. The later rounds of the search lowered the first round's top by over 0.1 eV in 161 of 791 voids. In 5% of hops the motion across the top is chiefly the host's, so the barrier of the guest's own step may differ. In 15 cases, a search twice as hard from another seed moved 90 solution energies by a mean of 0.24 eV (31% of their mean size): 22 down and 14 up by over 0.1 eV, and at worst by 2.0. It moved 88 barriers by a mean of 0.29 eV (22% of their mean size): 22 down and 24 up by over 0.1 eV, and at worst by 2.5. It moved those 15 cases' mean barriers by a mean of 0.16 eV (12% of their mean size). Going from the one k-point to the mesh moved 1309 barriers of voids and vacancies by a mean of 0.05 eV (5% of their mean size), and a 3×3×3 mesh then moved 16 voids' barriers by a mean of 0.02 eV (1% of their mean size). VASP's r²SCAN, on the same structures, differed from 23 barriers by a mean of 0.005 eV (0.5% of their mean size). The test of a top's order left 13 voids' barriers unchanged, 12 of them in metallic glasses. Three more, in trial cells of nitrides, gave no comparison, as the repeat found a lower start. No larger cell was tried.", "the_host": {"cells": "3 periodic cells with no surface, chosen from four or five for a low energy and no strong Bragg peak, though so small a cell can be partly ordered or demixed. Learned potentials quenched them from the melt (NEP89, under 1 GPa, at about 400 K/ps; PET-MAD-S 1.6 at about 700 K/ps), with springs to keep hot anions from pairing. The learned PET-MAD-S 1.6 annealed each briefly and kept whichever of 400 or more local disturbances, swaps of unlike atoms among them, lowered it, and r²SCAN relaxed it to about zero stress. Such a glass can still settle further, and a deposited film can be more porous, less pure or crystalline.", "atoms_in_a_cell": {"N": 40, "O": 24, "Ti": 56}, "in_r²SCAN_without_spin": {"density_g_cm3": 4.66, "one_cell's_rough_bulk_modulus_GPa": 180, "states_at_the_Fermi_level_per_eV_and_atom": 0.39, "mean_Bader_charges_e": {"N": -1.72, "O": -1.32, "Ti": 1.79}}}, "over_the_voids": {"solution_energy_eV": {"count": 6, "mean": {"r²SCAN": -1.04, "PBEsol": -1.55, "RPBE": -0.51}, "r²SCAN's_range": [-2.19, 0.21], "r²SCAN's_standard_error": 0.38, "methods'_agreement_beyond_0.05_eV": {"on_each_member's_sign": {"agree": 4, "disagree": 2}, "on_each_pair's_order": {"agree": 14, "disagree": 1}}}, "barrier_eV": {"count": 6, "mean": {"r²SCAN": 1.83, "PBEsol": 1.75, "RPBE": 1.56}, "r²SCAN's_range": [0.4, 2.99], "r²SCAN's_standard_error": 0.4, "methods'_agreement_beyond_0.05_eV": {"on_each_member's_sign": {"agree": 6, "disagree": 0}, "on_each_pair's_order": {"agree": 14, "disagree": 0, "too_close_to_tell": 1}}}, "top_over_the_element_eV": {"count": 6, "mean": {"r²SCAN": 0.79, "PBEsol": 0.21, "RPBE": 1.05}, "r²SCAN's_range": [1.78], "r²SCAN's_standard_error": 0.33, "methods'_agreement_beyond_0.05_eV": {"on_each_member's_sign": {"agree": 5, "disagree": 1}, "on_each_pair's_order": {"agree": 12, "disagree": 2, "too_close_to_tell": 1}}}}, "voids": [{"cell": 1, "solution_energy_eV": {"r²SCAN": -2.19, "PBEsol": -2.65, "RPBE": -1.38}, "barrier_eV": {"r²SCAN": 2.71, "PBEsol": 2.34, "RPBE": 2.44}, "top_over_the_element_eV": {"r²SCAN": 0.53, "PBEsol": -0.31}, "end_over_start_eV": {"r²SCAN": 1.79, "PBEsol": 1.27, "RPBE": 1.73}, "log10_of_the_hop's_rate_per_s": {"100 °C": {"r²SCAN": -23.7, "PBEsol": -18.8, "RPBE": -20.1, "spread": 4.9}, "400 °C": {"r²SCAN": -7.2, "PBEsol": -4.4, "RPBE": -5.1, "spread": 2.8}}, "in_r²SCAN": {"start's_distance_from_the_void_Å": 0.9, "at_the_start": {"neighbours": {"N": {"count": 3, "shortest_Å": 2.09, "mean_Å": 2.37}, "O": {"count": 2, "shortest_Å": 2.06, "mean_Å": 2.12}, "Ti": {"count": 11, "shortest_Å": 2.95, "mean_Å": 3.28}}, "charge_e": 1.83, "volume_Å³": 15.1, "moment_μB": 0.0, "cell's_moment_μB": 0.1, "atoms_near": "O -0.61 0.86 -1.77; N -0.27 -1.71 1.18; N 1.88 -0.92 -0.27; O -1.08 1.74 0.74; N -1.26 -1.91 -1.79; Ti 2.78 0.95 0.22; Ti 0.77 2.69 1.27; Ti 1.58 -2.53 0.77; Ti -1.09 -2.97 0.02; Ti -0.84 2.87 -1.20; Ti -2.04 1.01 2.33; N 2.42 1.37 -1.80; Ti 2.56 -0.64 -2.12; Ti -1.69 -0.31 -2.94; Ti 0.65 -2.52 -2.25; Ti 0.88 1.33 -3.13; Ti 0.03 -1.70 3.13"}, "host_atoms_displaced_over_1_Å_at_the_start": {"N": 5, "O": 3, "Ti": 2}, "rise_in_the_cell's_pressure_on_insertion_GPa": -0.27, "estimated_change_at_a_relaxed_volume_eV": {"solution_energy": 0.0, "barrier": -0.01}, "at_the_top": {"neighbours": {"N": {"count": 2, "shortest_Å": 2.05, "mean_Å": 2.1}, "O": {"count": 1, "shortest_Å": 2.03, "mean_Å": 2.03}, "Ti": {"count": 9, "shortest_Å": 2.82, "mean_Å": 3.33}}, "charge_e": 1.76, "volume_Å³": 17.2, "moment_μB": 0.0, "cell's_moment_μB": 0.5, "atoms_near": "O -1.23 1.20 -1.09; N 0.53 -1.97 -0.20; N -1.56 -0.56 1.38; Ti -2.52 1.19 0.43; O -0.35 1.21 2.65; Ti 0.85 -2.36 1.74; O 0.02 0.44 -3.11; Ti 1.42 2.85 0.27; Ti 3.16 0.67 -0.95; N 1.22 -0.87 3.04; O 1.94 2.03 1.95; Ti -0.41 -3.14 -1.35; Ti -0.26 2.38 -2.50; Ti -3.05 -1.53 0.62; Ti -0.84 -0.50 3.35; N 2.96 -1.25 -1.37; N -2.31 -2.52 -0.94; N -0.50 3.50 0.53"}, "moving_most_across_the_top": "the guest", "at_the_end": {"neighbours": {"N": {"count": 3, "shortest_Å": 2.09, "mean_Å": 2.22}, "O": {"count": 3, "shortest_Å": 2.23, "mean_Å": 2.47}, "Ti": {"count": 9, "shortest_Å": 2.86, "mean_Å": 3.21}}, "charge_e": 1.84, "volume_Å³": 14.6, "moment_μB": 0.0, "cell's_moment_μB": 0.6}, "jump_Å": 2.24, "neighbours_left_behind": 9, "other_atoms_that_moved_over_1_Å": ["Ti 1.3", "N 1.2", "N 1.1", "N 1.1", "N 1.1"], "band": [[0.0, 0.0], [0.1, 0.0], [0.1, 0.25], [0.1, 0.31], [0.2, 1.29], [0.4, 1.47], [0.9, 2.21], [1.4, 2.68], [1.9, 2.44], [2.1, 2.07], [2.2, 1.72]], "other_bands'_tops_eV": ["3.38 (unfinished)"], "proposed_paths_that_gave_no_band": 1, "moved_with_spin": false, "rise_in_the_cell's_pressure_from_start_to_top_GPa": -0.34}}, {"cell": 1, "solution_energy_eV": {"PBEsol": -1.79, "RPBE": -0.36}, "barrier_eV": {"r²SCAN": 0.4, "PBEsol": 0.49, "RPBE": 0.12}, "top_over_the_element_eV": {"PBEsol": -1.3, "RPBE": -0.24}, "end_over_start_eV": {"r²SCAN": -0.25, "PBEsol": -0.13, "RPBE": -0.42}, "log10_of_the_hop's_rate_per_s": {"100 °C": {"r²SCAN": 7.4, "PBEsol": 6.3, "RPBE": 11.2, "spread": 4.9}, "400 °C": {"r²SCAN": 10.1, "PBEsol": 9.5, "RPBE": 12.2, "spread": 2.7}}, "in_r²SCAN": {"start's_distance_from_the_void_Å": 1.5, "at_the_start": {"neighbours": {"N": {"count": 4, "shortest_Å": 2.17, "mean_Å": 2.31}, "O": {"count": 3, "shortest_Å": 2.1, "mean_Å": 2.26}, "Ti": {"count": 9, "shortest_Å": 2.8, "mean_Å": 3.15}}, "charge_e": 2.29, "volume_Å³": 10.9, "moment_μB": 0.0, "cell's_moment_μB": 0.3, "atoms_near": "O -0.11 -0.93 -1.88; N -0.05 1.83 -1.15; N -1.31 0.83 1.61; O 1.12 1.43 1.37; N 1.70 -1.38 0.64; O -1.09 -2.14 0.23; N -2.36 0.20 -0.91; Ti -0.43 2.63 0.84; Ti 0.66 -2.83 0.04; Ti 0.66 0.80 -2.72; N 2.39 0.62 -1.56; Ti 0.10 0.62 2.91; Ti -2.04 -1.66 -1.41; Ti 3.25 -0.59 -0.33; Ti -3.06 1.44 0.59; Ti -1.90 2.06 -1.99; O 0.57 -1.20 3.21; Ti 1.62 2.98 -1.19"}, "host_atoms_displaced_over_1_Å_at_the_start": {"N": 3, "Ti": 2}, "rise_in_the_cell's_pressure_on_insertion_GPa": -1.46, "estimated_change_at_a_relaxed_volume_eV": {"solution_energy": -0.05, "barrier": 0.05}, "at_the_top": {"neighbours": {"N": {"count": 3, "shortest_Å": 2.04, "mean_Å": 2.16}, "O": {"count": 2, "shortest_Å": 2.07, "mean_Å": 2.13}, "Ti": {"count": 9, "shortest_Å": 2.8, "mean_Å": 3.19}}, "charge_e": 2.21, "volume_Å³": 12.1, "moment_μB": 0.0, "atoms_near": "N 1.31 0.64 -1.44; O 0.10 1.39 1.53; O -1.10 -1.05 -1.56; N 0.94 -1.84 0.73; N -1.09 1.71 -0.99; Ti -0.42 0.78 -2.66; Ti -0.54 -2.87 0.04; Ti -1.55 2.42 0.93; Ti 2.56 -0.89 -1.46; N -2.42 0.76 1.76; O 2.16 0.16 2.29; Ti -1.02 0.48 2.99; Ti 0.48 3.00 -1.12; Ti 1.61 -1.60 2.56; Ti 2.01 2.05 2.01; Ti -3.00 -1.46 -1.12; O -0.53 -1.39 3.19; O -2.50 -2.49 0.39; N 2.14 2.86 0.07"}, "moving_most_across_the_top": "Ti, 3.1 Å from the guest", "at_the_end": {"neighbours": {"N": {"count": 3, "shortest_Å": 2.05, "mean_Å": 2.28}, "O": {"count": 3, "shortest_Å": 2.11, "mean_Å": 2.33}, "Ti": {"count": 10, "shortest_Å": 2.88, "mean_Å": 3.3}}, "charge_e": 2.16, "volume_Å³": 13.1, "moment_μB": 0.1, "cell's_moment_μB": 0.2}, "jump_Å": 2.29, "neighbours_left_behind": 8, "other_atoms_that_moved_over_1_Å": ["Ti 2.0"], "band": [[0.0, 0.0], [0.6, 0.08], [0.9, 0.23], [0.9, 0.36], [1.1, 0.4], [1.4, 0.09], [1.8, -0.11], [1.8, -0.42], [1.7, -0.4], [1.9, -0.08], [2.3, -0.26]], "band's_warnings": ["neb_end_point"], "other_bands'_tops_eV": ["0.40", "1.06 (unfinished)", "1.57 (unfinished)"], "moved_with_spin": false, "rise_in_the_cell's_pressure_from_start_to_top_GPa": 1.28}}, {"cell": 2, "solution_energy_eV": {"r²SCAN": 0.21, "PBEsol": -0.3, "RPBE": 0.39}, "barrier_eV": {"r²SCAN": 1.57, "PBEsol": 1.59, "RPBE": 1.65}, "top_over_the_element_eV": {"r²SCAN": 1.78, "PBEsol": 1.29, "RPBE": 2.03}, "end_over_start_eV": {"r²SCAN": 1.38, "PBEsol": 1.54, "RPBE": 1.34}, "log10_of_the_hop's_rate_per_s": {"100 °C": {"r²SCAN": -8.3, "PBEsol": -8.6, "RPBE": -9.3, "spread": 1.0}, "400 °C": {"r²SCAN": 1.4, "PBEsol": 1.3, "RPBE": 0.8, "spread": 0.6}}, "host_settled_by_eV": {"r²SCAN": 0.09}, "in_r²SCAN": {"start's_distance_from_the_void_Å": 0.3, "at_the_start": {"neighbours": {"N": {"count": 2, "shortest_Å": 2.16, "mean_Å": 2.18}, "O": {"count": 4, "shortest_Å": 2.13, "mean_Å": 2.2}, "Ti": {"count": 9, "shortest_Å": 2.78, "mean_Å": 3.08}}, "charge_e": 1.89, "volume_Å³": 12.3, "moment_μB": 0.0, "cell's_moment_μB": 0.0, "atoms_near": "O -1.29 0.37 -1.65; O 0.72 -2.00 0.30; N -0.58 2.01 0.53; N -1.57 -0.73 1.37; O 0.88 0.40 2.03; O 1.17 1.31 -1.46; Ti -1.18 1.07 2.27; Ti 0.12 -1.64 2.25; Ti 0.36 -0.07 -2.83; Ti 1.60 2.12 1.12; Ti -2.67 -1.01 -0.56; Ti -0.56 2.43 -1.52; Ti 3.03 0.40 -1.30; Ti -0.04 -3.20 -1.28; O -3.45 0.84 -0.10"}, "host_atoms_displaced_over_1_Å_at_the_start": {}, "rise_in_the_cell's_pressure_on_insertion_GPa": 1.9, "estimated_change_at_a_relaxed_volume_eV": {"solution_energy": -0.05, "barrier": 0.03}, "at_the_top": {"neighbours": {"N": {"count": 1, "shortest_Å": 2.82, "mean_Å": 2.82}, "O": {"count": 5, "shortest_Å": 2.13, "mean_Å": 2.2}, "Ti": {"count": 8, "shortest_Å": 2.62, "mean_Å": 3.1}}, "charge_e": 1.93, "volume_Å³": 13.2, "moment_μB": 0.0, "cell's_moment_μB": 0.4, "atoms_near": "O -0.65 -1.98 0.40; O -0.45 0.56 2.02; O -0.22 1.43 -1.63; O 1.95 -1.00 -0.32; O 1.57 1.73 0.07; Ti 1.81 0.79 -1.72; Ti 0.13 2.46 1.27; N -1.84 2.09 0.43; Ti -1.39 -1.40 2.18; O 0.90 -0.43 -2.80; Ti -1.14 0.01 -2.77; Ti 1.14 -2.80 0.22; O 1.30 -1.84 2.17; O -2.75 0.54 -1.70; N -3.02 -0.54 1.40; Ti -2.45 1.23 2.07; Ti -1.94 2.50 -1.50; Ti -1.39 -2.97 -1.28"}, "moving_most_across_the_top": "the guest", "at_the_end": {"neighbours": {"O": {"count": 6, "shortest_Å": 2.08, "mean_Å": 2.16}, "Ti": {"count": 8, "shortest_Å": 2.65, "mean_Å": 3.18}}, "charge_e": 2.15, "volume_Å³": 11.4, "moment_μB": 0.0, "cell's_moment_μB": 0.4}, "jump_Å": 2.13, "neighbours_left_behind": 7, "other_atoms_that_moved_over_1_Å": [], "band": [[0.0, 0.0], [0.0, 0.01], [0.1, 0.3], [0.6, 0.82], [1.0, 1.39], [1.4, 1.66], [1.7, 1.61], [1.8, 1.42], [2.1, 1.37], [2.1, 1.36]], "other_bands'_tops_eV": ["1.70", "1.70", "1.70", "3.22 (unfinished)"], "moved_with_spin": false, "rise_in_the_cell's_pressure_from_start_to_top_GPa": -0.55}}, {"cell": 2, "solution_energy_eV": {"r²SCAN": -0.15, "PBEsol": -0.55, "RPBE": 0.11}, "barrier_eV": {"r²SCAN": 1.14, "PBEsol": 1.11, "RPBE": 0.98}, "top_over_the_element_eV": {"r²SCAN": 0.99, "PBEsol": 0.56, "RPBE": 1.09}, "end_over_start_eV": {"r²SCAN": 0.8, "PBEsol": 0.75, "RPBE": 0.74}, "log10_of_the_hop's_rate_per_s": {"100 °C": {"r²SCAN": -2.4, "PBEsol": -2.2, "RPBE": -0.4, "spread": 2.0}, "400 °C": {"r²SCAN": 4.6, "PBEsol": 4.8, "RPBE": 5.8, "spread": 1.2}}, "in_r²SCAN": {"start's_distance_from_the_void_Å": 2.1, "at_the_start": {"neighbours": {"N": {"count": 2, "shortest_Å": 2.14, "mean_Å": 2.16}, "O": {"count": 4, "shortest_Å": 2.17, "mean_Å": 2.23}, "Ti": {"count": 9, "shortest_Å": 2.69, "mean_Å": 3.21}}, "charge_e": 2.16, "volume_Å³": 11.5, "moment_μB": 0.0, "cell's_moment_μB": 0.5, "atoms_near": "N -0.96 1.91 0.06; O 0.11 0.51 -2.10; N -0.41 -0.59 2.06; O 1.94 -0.73 -0.72; O -2.18 -0.59 -0.23; O 1.49 1.20 1.24; Ti -1.93 0.94 -1.62; Ti 1.57 -0.54 2.21; Ti 0.14 2.53 1.54; O -0.45 -3.04 -0.09; Ti -2.39 -0.59 1.90; Ti 1.53 -2.76 -0.74; Ti -0.40 -2.64 1.89; Ti 2.28 0.25 -2.43; O 0.41 -2.33 -2.54"}, "host_atoms_displaced_over_1_Å_at_the_start": {"Ti": 1}, "rise_in_the_cell's_pressure_on_insertion_GPa": 1.89, "estimated_change_at_a_relaxed_volume_eV": {"solution_energy": -0.08, "barrier": -0.07}, "at_the_top": {"neighbours": {"N": {"count": 3, "shortest_Å": 2.12, "mean_Å": 2.37}, "O": {"count": 3, "shortest_Å": 2.06, "mean_Å": 2.09}, "Ti": {"count": 9, "shortest_Å": 2.81, "mean_Å": 3.21}}, "charge_e": 2.19, "volume_Å³": 11.7, "moment_μB": 0.0, "atoms_near": "O -0.74 -0.17 -1.92; O 1.23 -1.59 -0.59; N -1.68 1.24 0.38; O 0.85 0.70 1.82; N 1.69 1.07 -1.01; N -1.17 -1.31 2.12; Ti 1.56 -0.53 -2.27; Ti -0.69 1.90 2.01; Ti 0.71 -1.23 2.52; Ti 2.61 1.18 0.80; Ti -2.77 0.16 -1.24; Ti -1.31 2.87 -0.76; O -3.13 -1.34 0.02; Ti 0.69 -3.48 -0.47; O -0.32 3.43 1.01"}, "moving_most_across_the_top": "the guest", "at_the_end": {"neighbours": {"N": {"count": 2, "shortest_Å": 2.16, "mean_Å": 2.25}, "O": {"count": 5, "shortest_Å": 2.08, "mean_Å": 2.38}, "Ti": {"count": 8, "shortest_Å": 2.54, "mean_Å": 3.0}}, "charge_e": 1.92, "volume_Å³": 11.7, "moment_μB": 0.0}, "jump_Å": 2.31, "neighbours_left_behind": 6, "other_atoms_that_moved_over_1_Å": ["Ti 1.0"], "band": [[0.0, 0.0], [0.4, 0.53], [1.1, 1.12], [1.4, 1.08], [1.5, 0.88], [1.5, 0.66], [1.5, 0.95], [1.6, 1.0], [1.7, 1.0], [1.9, 1.01], [2.3, 0.78]], "band's_warnings": ["neb_end_point"], "other_bands'_tops_eV": ["1.19", "1.98 (unfinished)", "3.17 (unfinished)"], "moved_with_spin": false, "rise_in_the_cell's_pressure_from_start_to_top_GPa": 0.71}}, {"cell": 3, "solution_energy_eV": {"r²SCAN": -1.22, "PBEsol": -1.69, "RPBE": -0.5}, "barrier_eV": {"r²SCAN": 2.2, "PBEsol": 1.88, "RPBE": 1.72}, "top_over_the_element_eV": {"r²SCAN": 0.98, "PBEsol": 0.19, "RPBE": 1.22}, "end_over_start_eV": {"r²SCAN": 1.58, "PBEsol": 1.54, "RPBE": 1.0}, "log10_of_the_hop's_rate_per_s": {"100 °C": {"r²SCAN": -16.8, "PBEsol": -12.5, "RPBE": -10.4, "spread": 6.4}, "400 °C": {"r²SCAN": -3.3, "PBEsol": -0.9, "RPBE": 0.2, "spread": 3.5}}, "in_r²SCAN": {"start's_distance_from_the_void_Å": 1.9, "at_the_start": {"neighbours": {"N": {"count": 3, "shortest_Å": 2.25, "mean_Å": 2.32}, "O": {"count": 3, "shortest_Å": 2.04, "mean_Å": 2.13}, "Ti": {"count": 11, "shortest_Å": 2.85, "mean_Å": 3.16}}, "charge_e": 2.06, "volume_Å³": 12.0, "moment_μB": 0.0, "cell's_moment_μB": 1.6}, "host_atoms_displaced_over_1_Å_at_the_start": {"N": 1, "Ti": 2}, "rise_in_the_cell's_pressure_on_insertion_GPa": -0.65, "estimated_change_at_a_relaxed_volume_eV": {"solution_energy": -0.01, "barrier": 0.01}, "at_the_top": {"neighbours": {"N": {"count": 3, "shortest_Å": 2.11, "mean_Å": 2.16}, "O": {"count": 3, "shortest_Å": 2.13, "mean_Å": 2.3}, "Ti": {"count": 11, "shortest_Å": 2.72, "mean_Å": 3.26}}, "charge_e": 2.1, "volume_Å³": 11.5, "moment_μB": 0.0, "cell's_moment_μB": 0.9, "atoms_near": "N -1.04 -0.22 1.83; O -1.86 0.13 -1.04; O -0.31 -2.01 -0.68; N 1.46 1.22 1.04; N 0.62 0.15 -2.10; O -0.88 2.45 0.34; Ti 1.89 1.59 -1.14; Ti -2.68 -0.40 0.70; Ti -0.86 -1.16 -2.41; Ti 0.83 0.14 2.76; Ti 2.96 -0.15 0.54; O 2.03 -1.42 1.97; Ti -2.44 2.07 -1.12; Ti 2.46 -0.83 -2.30; O 2.94 -1.84 -0.62; O -0.82 2.62 -2.29"}, "moving_most_across_the_top": "the guest", "at_the_end": {"neighbours": {"N": {"count": 3, "shortest_Å": 2.16, "mean_Å": 2.18}, "O": {"count": 3, "shortest_Å": 2.13, "mean_Å": 2.24}, "Ti": {"count": 10, "shortest_Å": 2.62, "mean_Å": 3.12}}, "charge_e": 2.03, "volume_Å³": 11.4, "moment_μB": 0.0, "cell's_moment_μB": 0.9}, "jump_Å": 3.01, "neighbours_left_behind": 10, "other_atoms_that_moved_over_1_Å": ["Ti 2.2"], "band": [[0.0, 0.0], [0.3, 0.36], [0.3, 0.39], [0.4, 0.49], [0.8, 0.72], [1.3, 1.45], [2.0, 2.26], [2.5, 2.17], [2.8, 2.09], [3.0, 1.75], [3.0, 1.64]], "other_bands'_tops_eV": ["2.27", "2.27", "4.94 (unfinished)"], "moved_with_spin": false, "rise_in_the_cell's_pressure_from_start_to_top_GPa": 0.82}}, {"cell": 3, "solution_energy_eV": {"r²SCAN": -1.85, "PBEsol": -2.29, "RPBE": -1.3}, "barrier_eV": {"r²SCAN": 2.99, "PBEsol": 3.11, "RPBE": 2.46}, "top_over_the_element_eV": {"r²SCAN": 1.14, "PBEsol": 0.82, "RPBE": 1.15}, "end_over_start_eV": {"r²SCAN": 2.59, "PBEsol": 2.61, "RPBE": 2.18}, "log10_of_the_hop's_rate_per_s": {"100 °C": {"r²SCAN": -27.5, "PBEsol": -29.1, "RPBE": -20.3, "spread": 8.8}, "400 °C": {"r²SCAN": -9.2, "PBEsol": -10.1, "RPBE": -5.3, "spread": 4.8}}, "host_settled_by_eV": {"r²SCAN": 0.16}, "in_r²SCAN": {"start's_distance_from_the_void_Å": 1.0, "at_the_start": {"neighbours": {"N": {"count": 4, "shortest_Å": 2.16, "mean_Å": 2.24}, "O": {"count": 3, "shortest_Å": 2.11, "mean_Å": 2.24}, "Ti": {"count": 11, "shortest_Å": 2.88, "mean_Å": 3.17}}, "charge_e": 2.24, "volume_Å³": 10.7, "moment_μB": 0.0}, "host_atoms_displaced_over_1_Å_at_the_start": {"N": 1, "O": 3, "Ti": 7}, "rise_in_the_cell's_pressure_on_insertion_GPa": 0.89, "estimated_change_at_a_relaxed_volume_eV": {"solution_energy": -0.03, "barrier": -0.2}, "at_the_top": {"neighbours": {"N": {"count": 3, "shortest_Å": 2.14, "mean_Å": 2.37}, "O": {"count": 3, "shortest_Å": 2.0, "mean_Å": 2.08}, "Ti": {"count": 9, "shortest_Å": 2.68, "mean_Å": 3.13}}, "charge_e": 2.15, "volume_Å³": 11.7, "moment_μB": 0.0, "atoms_near": "O 0.05 -0.31 -1.98; O 0.75 -0.19 1.97; O -2.10 -0.24 -0.28; N -0.87 1.73 0.92; N 0.55 -2.23 0.03; N 2.57 0.10 -0.69; Ti -1.31 0.16 2.34; Ti 1.73 -1.57 -1.46; Ti -1.89 0.17 -2.21; Ti 0.66 2.02 2.19; Ti -0.21 -2.44 1.85; Ti 2.70 0.04 1.57; Ti -2.82 1.57 0.12; O 0.89 3.29 -0.68; O -1.86 -1.92 -2.25; N 2.57 2.00 1.36"}, "moving_most_across_the_top": "the guest", "at_the_end": {"neighbours": {"N": {"count": 2, "shortest_Å": 2.15, "mean_Å": 2.31}, "O": {"count": 5, "shortest_Å": 2.04, "mean_Å": 2.25}, "Ti": {"count": 9, "shortest_Å": 2.63, "mean_Å": 3.12}}, "charge_e": 2.16, "volume_Å³": 10.8, "moment_μB": 0.0, "cell's_moment_μB": 0.3}, "jump_Å": 2.66, "neighbours_left_behind": 10, "other_atoms_that_moved_over_1_Å": ["O 1.1"], "band": [[0.0, 0.0], [0.1, 0.12], [0.1, 0.2], [0.1, 0.45], [0.1, 1.07], [0.5, 1.8], [1.1, 2.73], [1.7, 2.87], [2.2, 2.79], [2.6, 2.56], [2.7, 2.53]], "moved_with_spin": false, "rise_in_the_cell's_pressure_from_start_to_top_GPa": 2.02}}], "run_times": ["a search for paths on the learned potential PET-MAD-S 1.6 (121 atoms): 7,708 s on 16 vCPUs (AMD EPYC).", "r²SCAN relaxations and elastic bands in our DFT code, for a guest in a void, 15 runs (121 atoms): 25 to 148 s each on one H100.", "searches for saddles and their ends with a learned potential, and not DFT, 8 runs (121 atoms): 26 to 119 s each on one shared H100.", "a search for paths on the learned potential PET-MAD-S 1.6, 2 runs (121 atoms): 1,961 to 2,090 s each on 4 vCPUs (AMD EPYC, Intel Xeon).", "searches for lower electronic states, and single points in r²SCAN, PBEsol and RPBE, in our DFT code, 8 runs (120 to 121 atoms): 40 to 210 s each on one H100.", "r²SCAN relaxation of an element's crystal in our DFT code (2 atoms): 49 s on 8 vCPUs (Intel Xeon).", "PBEsol relaxation of an element's crystal in our DFT code (2 atoms): 38 s on 8 vCPUs (Intel Xeon).", "RPBE relaxation of an element's crystal in our DFT code (2 atoms): 47 s on 8 vCPUs (Intel Xeon).", "searches for lower electronic states, and single points in r²SCAN, PBEsol and RPBE, in our DFT code, 3 runs (120 atoms): 40 to 101 s each on one H200."]}